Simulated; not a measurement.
{"formula": "La2CuMnSe5", "space_group": "Cmc2_1", "property": "vacancy", "of": {"defect": "Se vacancy", "site": ["Se", "4a", 0, 0.0521, 0.643], "charge": 0}, "method": {"name": "r²SCAN supercell, relaxed in a fixed cell", "program": "dft", "known_error": "In 25 pure metals the vacancy's energy was 0.3 eV from the measured one on average and up to 1.1 eV off; no alloy or metallic compound was checked, and of magnetic compounds only two oxides, whose O vacancies were 0.3 and 0.9 eV too high."}, "notes": ["It is in a ferromagnetic supercell of 54 atoms that repeats every 10.7 Å.", "In the compound the chemical potential of Se is at most its element's, and wherever it is lower, the vacancy costs less by as much.", "An element's sites are numbered in the order in which the structure lists them.", "The remaining notes are on the crystal's structure and ground state.", "Without a U, r²SCAN can turn an insulating sulfide or selenide with moments into a metal, as r²SCAN did GaV₄S₈ in our tests, though most such metals had no gap in HSE06 either.", "r²SCAN can give a metal moments that are too large, or that the real one lacks, and can choose the wrong order."], "structure": {"cell": {"a": 4.086, "b": 17.574, "c": 11.88}, "sites": [["La", "4a", 0, 0.1151, 0], ["La", "4a", 0, 0.1266, 0.3854], ["Cu", "4a", 0, 0.4326, 0.2441], ["Mn", "4a", 0, 0.1977, 0.6791], ["Se", "4a", 0, 0.0521, 0.643], ["Se", "4a", 0, 0.2886, 0.0289], ["Se", "4a", 0, 0.3053, 0.3362], ["Se", "4a", 0, 0.3503, 0.6895], ["Se", "4a", 0, 0.5005, 0.4187]], "relaxed_in": "r²SCAN", "starting_structure": "a calculated one from the Alexandria database"}, "values": {"formation_energy_with_its_atom_put_in_its_element_eV": 0.92, "the_same_with_no_atom_moved_eV": 1.91, "element_as": "trigonal Se (space group P3_121)", "change_of_net_moment_muB": 1.6}, "ground_state": {"method": "r²SCAN", "program": "dft", "energy_above_hull_meV_per_atom": 41, "magnetic_order": "ferromagnetic"}, "notes_on_the_results": {"notes": ["Of the sites that DFT relaxed, the cheapest is Se1.", "Relaxing moves the nearest atoms: 2 Cu by 0.55 Å outwards; 1 Mn by 0.29 Å outwards. The distances that shorten by 0.4 Å or more, to under 3.6 Å, are 2 Cu–Cu from 4.09 to 3.57 Å.", "A learned potential (PET-OMat) gave DFT its first guesses, and found no other low minimum by pushing the atoms around this vacancy. From the undistorted crystal, DFT reached the same energy. Also relaxed: Se3, 0.37 eV higher (its largest move is Cu's 0.36 Å); Se2, 0.37 eV higher (its largest move is Mn's 0.32 Å); Se5, 0.83 eV higher (its largest move is Cu's 0.89 Å and its shortest new contact is Cu–Se at 2.63 Å). That comparison is only on the relaxation's coarser k-points. A further site was relaxed only with that potential, which puts Se4 higher, though it can misrank them."]}, "run_times": {"this_property": ["The learned potential PET-OMat, relaxations of a supercell with a vacancy (53 atoms, 5 defect positions): 56 s on 16 vCPUs (Intel Xeon).", "r²SCAN relaxation in a fixed cell, 9 runs (16 k-points, spin-polarised): from 2.1 min (53 atoms, 5 steps) to 3.5 min (54 atoms, 5 steps) on 16 vCPUs (AMD EPYC), summing to 24 min.", "r²SCAN single point, 8 runs (spin-polarised): from 31 s (18 atoms, 48 k-points) to 8.0 min (53 atoms, 128 k-points) on 16 vCPUs, summing to 22 min.", "Together these used 13 vCPU-hours.", "Its runs, timed or not, include those on the perfect crystal, but not any shared ones behind its element's energy."]}}